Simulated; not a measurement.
{"reaction": "GeMe3(OSiH3) → GeMe2(OSiH3) + Me", "what": "Loss of Me from trimethyl(siloxy)germane as a radical, in the gas", "ligands": {"Me": "methyl", "OSiH3": "siloxo"}, "about": "Each species is calculated as one uncharged molecule in vacuum, in its lowest form found, whatever its form in a real solid, liquid or vapour. Molecules are chosen to fill series, and some have never been made.", "series": ["Loss of Me from MMe3(OSiH3) as a radical, in the gas", "Loss of Me from GeMe3Z as a radical, in the gas"], "method": {"program": "The DFT code, in Gaussian basis sets, with all electrons and scalar relativity (X2C).", "structures": "Shapes, conformers and spins were searched with the learned potential OrbMol-v2. The lowest few of each spin were then relaxed in PBE0-D3(BJ), which also gave the harmonic vibrations. That used x2c-TZVPPall on C and H, and the energies' basis on other atoms.", "energies": "Single points on those structures, each with a search for lower electronic states, in x2c-TZVPPall (quadruple zeta from K on) with added diffuse functions, and with no counterpoise correction. Open shells are unrestricted, and so is a singlet where that lowers it. Each species has the spin that is lowest in ωB97M-V, which is the main method. ωB97M(2) is a double hybrid.", "CCSD(T)": "On restricted Hartree–Fock orbitals, in x2c-TZVPPall, plus MP2's change on going to x2c-QZVPPall with added diffuse functions. Hf to Hg instead have cc-pwCVTZ-PP and cc-pwCVQZ-PP, with core potentials. The valence is correlated, with any shells just under it, and the rest is frozen. It isn't extrapolated to a complete basis.", "thermal_terms": "An ideal gas at 1 bar, of rigid rotors with PBE0-D3(BJ)'s unscaled harmonic vibrations. The entropy of modes under about 100 cm⁻¹ is damped by Grimme's formula. Only one conformer counts, so entropies and free energies of floppy molecules are rough. All the methods share these terms, and the spin–orbit shift.", "charges_and_bond_orders": "Intrinsic charges and spin populations come from the DFT code's own form of intrinsic atomic orbitals, and bond orders are Wiberg–Mayer indices in similar orbitals.", "spin_orbit_coupling": "Only degenerate radicals' first-order lowering is counted, from their PBE0 orbitals, or for a free atom from the DFT code's built-in PBE atom."}, "check_against_measurements": "On 36 measured main-group bond enthalpies (nearly all to H, halogens or alkyls, and none of them to Ga or In), ωB97M-V is off by a mean of 10 kJ/mol (3.1%), and passes the marks that were set beforehand. Its changes between like molecules are 18% off, and 40 of the 40 clear ones have the right sign. The other methods' mean errors are PBE0-D3(BJ) 4.7% on 39, r²SCAN-D4 5.4% on 39, ωB97M(2) 3.3%, CCSD(T) 3.3% on 38. Cases that the two ωB97M functionals were probably fitted to don't count for those.", "check_of_the_search": "Of 139 random reactions that were searched again, with 2.5 times the effort and other random starts, 0 of 263 species and 2 of 32 saddles came out over 4 kJ/mol lower. The largest fall in a barrier was 41 kJ/mol (13%). The reaction enthalpies moved by a mean of 0.1 kJ/mol (0.04%). That leaves out 1 whose repeat hadn't ended.", "products_less_reactants": {"enthalpy_at_298_K_kJ_per_mol": {"ωB97M-V": 337.7, "PBE0-D3(BJ)": 329.4, "r²SCAN-D4": 311.5, "ωB97M(2)": 344.6, "CCSD(T)": 341.9}, "agreement": "The 5 values agree on its sign. They span 33 kJ/mol, or 10% of ωB97M-V's.", "its_parts_kJ_per_mol": {"ωB97M-V electronic energy": 353.1, "spin–orbit shift": 0.0, "PBE0-D3(BJ) zero-point energy": -20.4, "heating to 298 K": 5.0}, "PBE0-D3(BJ)_entropy_at_298_K_J_per_mol_K": 163, "ωB97M-V_Gibbs_energy_at_1_bar_kJ_per_mol": {"298 K": 289, "500 K": 256, "700 K": 223}, "D3(BJ)_dispersion's_part_of_PBE0's_value_kJ_per_mol": 8.9}, "the_broken_bond_in_PBE0-D3(BJ)": {"ligand": "Me", "distances_Å": {"Ge–C": 1.942}, "bond_order": 0.89, "relaxed_force_constant_N_per_m": 262, "ligand's_intrinsic_charge_e": -0.25, "ligand's_Bader_charge_e": -0.38, "electronic_energy_to_part_the_unrelaxed_fragments_kJ_per_mol": 378, "their_relaxation_afterwards_kJ_per_mol": {"the rest": -1, "the ligand": -33}}, "ceilings_on_the_rate": {"method": "A rough ceiling, as no path was searched: the equilibrium constant, times the rate at which the two products would rejoin if every collision of hard spheres 5 Å across did so, and at most kT/h. A barrier to rejoining, a change of spin or the need to line up makes the real rate lower, perhaps by powers of ten. It's the forward rate alone, in the high-pressure limit, so a small molecule at a reactor's pressure can be far slower, and a surface far faster. The rates aren't checked against measurements, and an error of 10 kJ/mol changes one 8-fold at 300 °C. The methods share their entropies, whose error can be tenfold too, and isn't in the spread.", "200 °C": {"log10_of_the_rate_per_s": {"ωB97M-V": -18.7, "PBE0-D3(BJ)": -17.8, "r²SCAN-D4": -15.8, "ωB97M(2)": -19.5, "CCSD(T)": -19.2}, "spread_across_methods_in_powers_of_ten": 3.7, "in_ωB97M-V": {"set_by": "the products' parting", "ΔH_kJ_per_mol": 338, "log10_of_the_prefactor_of_exp(−ΔH/RT)_per_s": 18.6}}, "300 °C": {"log10_of_the_rate_per_s": {"ωB97M-V": -12.2, "PBE0-D3(BJ)": -11.5, "r²SCAN-D4": -9.8, "ωB97M(2)": -12.9, "CCSD(T)": -12.6}, "spread_across_methods_in_powers_of_ten": 3.0, "in_ωB97M-V": {"set_by": "the products' parting", "ΔH_kJ_per_mol": 338, "log10_of_the_prefactor_of_exp(−ΔH/RT)_per_s": 18.5}}, "400 °C": {"log10_of_the_rate_per_s": {"ωB97M-V": -7.7, "PBE0-D3(BJ)": -7.1, "r²SCAN-D4": -5.7, "ωB97M(2)": -8.2, "CCSD(T)": -8.0}, "spread_across_methods_in_powers_of_ten": 2.6, "in_ωB97M-V": {"set_by": "the products' parting", "ΔH_kJ_per_mol": 337, "log10_of_the_prefactor_of_exp(−ΔH/RT)_per_s": 18.5}}}, "species": [{"species": "GeMe3(OSiH3)", "name": "trimethyl(siloxy)germane", "formula": "C3H12GeOSi", "spin": "singlet", "starts_relaxed": {"by the learned potential": 24, "by DFT, until clearly higher": 3}, "in_PBE0-D3(BJ)": {"bonds_to_the_centre": [{"ligand": "Me", "count": 3, "distances_Å": {"Ge–C": 1.942}, "bond_order": 0.89, "relaxed_force_constant_N_per_m": 262, "ligand's_intrinsic_charge_e": -0.25}, {"ligand": "OSiH3", "count": 1, "distances_Å": {"Ge–O": 1.794}, "bond_order": 0.73, "relaxed_force_constant_N_per_m": 333, "ligand's_intrinsic_charge_e": -0.49}], "angles_degrees": {"C–Ge–C": [112, 113], "C–Ge–O": [104, 106, 107]}, "centre's_charge_e": {"intrinsic": 1.23, "Bader": 1.84}, "dipole_moment_D": 2.19, "highest_filled_level_eV": -7.88, "orbital_gap_eV": 7.51, "zero_point_energy_kJ_per_mol": 365.6, "entropy_at_298_K_J_per_mol_K": 447, "strongest_harmonic_infrared_bands_[cm⁻¹,km/mol]": [[835, 152], [987, 271], [1013, 313], [2172, 139], [2219, 138]], "atoms_Å": "Ge 0.000 0.000 0.000; C -0.113 0.197 1.929; H 0.878 0.112 2.377; H -0.525 1.173 2.187; H -0.754 -0.577 2.351; C 1.003 1.441 -0.827; H 0.561 2.403 -0.566; H 2.039 1.429 -0.487; H 0.988 1.331 -1.911; C 0.606 -1.755 -0.544; H 1.635 -1.923 -0.224; H 0.557 -1.841 -1.629; H -0.029 -2.523 -0.103; Si -2.918 1.097 -0.312; O -1.671 0.110 -0.645; H -2.463 2.507 -0.122; H -3.624 0.688 0.935; H -3.884 1.057 -1.439"}}, {"species": "GeMe2(OSiH3)", "name": "dimethyl(siloxo)germanium", "formula": "C2H9GeOSi", "spin": "doublet", "⟨S²⟩_in_ωB97M-V": 0.752, "starts_relaxed": {"by the learned potential": 24, "by DFT, until clearly higher": 3}, "in_PBE0-D3(BJ)": {"bonds_to_the_centre": [{"ligand": "Me", "count": 2, "distances_Å": {"Ge–C": 1.953}, "bond_order": 0.94, "relaxed_force_constant_N_per_m": 238, "ligand's_intrinsic_charge_e": -0.21}, {"ligand": "OSiH3", "count": 1, "distances_Å": {"Ge–O": 1.793}, "bond_order": 0.81, "relaxed_force_constant_N_per_m": 330, "ligand's_intrinsic_charge_e": -0.46}], "angles_degrees": {"C–Ge–C": [113], "C–Ge–O": [103, 106]}, "centre's_charge_e": {"intrinsic": 0.9, "Bader": 1.35}, "centre's_intrinsic_spin_population": 0.75, "dipole_moment_D": 1.89, "highest_filled_level_eV": -5.73, "orbital_gap_eV": 3.27, "zero_point_energy_kJ_per_mol": 267.0, "entropy_at_298_K_J_per_mol_K": 415, "strongest_harmonic_infrared_bands_[cm⁻¹,km/mol]": [[953, 131], [978, 508], [1002, 205], [2201, 129], [2221, 132]], "atoms_Å": "Ge 0.000 0.000 0.000; C 0.583 0.415 1.818; H 0.966 1.438 1.830; H -0.254 0.331 2.511; H 1.374 -0.267 2.121; C -1.337 1.265 -0.675; H -0.931 2.274 -0.581; H -1.558 1.062 -1.721; H -2.255 1.187 -0.092; Si 1.858 0.015 -2.549; O 1.478 0.260 -0.982; H 0.742 0.423 -3.450; H 3.057 0.827 -2.876; H 2.157 -1.419 -2.815"}}, {"species": "Me", "name": "methyl radical", "formula": "CH3", "smiles": "[CH3]", "spin": "doublet", "⟨S²⟩_in_ωB97M-V": 0.753}], "run_times": ["search over shapes, conformers and spins, with the learned potential OrbMol-v2, 3 runs (4 to 18 atoms): 14 to 89 s each on 4 vCPUs (AMD EPYC).", "PBE0-D3(BJ) relaxations and vibrations, in the DFT code (18 atoms): 285 s on 8 vCPUs (AMD EPYC).", "single points in four functionals, with PBE0's charges and bond orders, in the DFT code (18 atoms): 122 s on 8 vCPUs (AMD EPYC).", "PBE0-D3(BJ) relaxations and vibrations, in the DFT code, 2 runs (4 to 14 atoms): 14 to 426 s each on 4 vCPUs (AMD EPYC, Intel Xeon).", "single points in four functionals, with PBE0's charges and bond orders, in the DFT code, 2 runs (4 to 14 atoms): 15 to 110 s each on 4 vCPUs (AMD EPYC).", "CCSD(T) in a triple-zeta basis, and MP2 in a quadruple-zeta one, in the DFT code, 2 runs (14 to 18 atoms): 155 to 371 s each on 16 vCPUs (AMD EPYC, Intel Xeon).", "CCSD(T) in a triple-zeta basis, and MP2 in a quadruple-zeta one, in the DFT code (4 atoms): 4 s on 4 vCPUs (AMD EPYC).", "PBE0-D3(BJ) single points of the two unrelaxed fragments, in the DFT code (14 atoms): 13 s on 4 vCPUs (AMD EPYC)."]}